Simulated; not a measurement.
{"molecule": "InMe(SiMe3)", "what": "The cross section and rate for the ionisation of methyl(trimethylsilyl)indium by electrons, with its polarisability, in the gas", "formula": "C4H12InSi", "ligands": {"Me": "methyl", "SiMe3": "trimethylsilyl"}, "about": "Each species is calculated as one molecule in vacuum, in its lowest form found. Molecules are chosen to fill series, and some have never been made.", "series": ["The ions of MMe(SiMe3), in the gas", "The ions of InMeX, in the gas"], "method": {"structure": "The lowest form found of the neutral, a doublet, from starts that the learned potential OrbMol-v2 proposed. It was relaxed in ωB97X-D3(BJ), in PySCF.", "cross_section": "The binary-encounter-Bethe (BEB) model of Kim and Rudd (Phys. Rev. A 50, 3954), a formula with no fitted constant, on the binding and kinetic energies of Hartree–Fock orbitals from PySCF 2.15.1. Those are in def2-TZVP. The level with the largest share (99%) of the orbital that ωB97X-D3(BJ)'s ion lacks is moved to ωB97M-V's vertical ionisation energy, as is any that lies above that, and the others keep Hartree–Fock's energies, which are often too deep. The rates depend strongly on those levels, so they're rougher than the peak. It's the total over all the ions that a collision gives, but leaves out excitation followed by autoionisation. Orbitals of like energies are listed together. Atoms beyond Ne have that basis uncontracted, and SBKJC core potentials, after Huo and Kim (Chem. Phys. Lett. 319, 576). Ionisation from those cores is left out.", "on_G₀W₀'s_levels": "The same sum, on ωB97X-D3(BJ)'s orbitals in that basis, with their binding energies from PySCF's G₀W₀ (density-fitted, by analytic continuation), and with no level moved. Each estimates a band of the photoelectron spectrum, without spin–orbit coupling, though beyond about 20 eV a real band often breaks up into satellites. Levels that DFT puts deeper than 40 eV only keep DFT's energies, and are marked so. A level's make-up is Löwdin's, in the free atoms' orbitals. Each spin has levels of its own, which only roughly stand for the ion's multiplets.", "dipole_and_polarisability": "ωB97M-V without its VV10 term, in PySCF, with all electrons in x2c-TZVPPall and diffuse functions. The polarisability is the electronic part alone, from the dipole in small static fields."}, "checks_against_measurements": ["On 13 measured peak cross sections of main-group molecules (etchants, CO2 and halides of Si, Ga, Ge and Sn), BEB on Hartree–Fock's levels is off by a mean of 1.54 Å² (20.6%), and it misses the limits that were set beforehand (20% in values, 50% in their differences, and 85% of those with the right sign). Its mean signed error is -9.8%, and its largest is 3.71 Å². Its differences between related molecules are 38% off, and 10 of the 11 that are clearly not zero have the right sign. On those 13, BEB on G₀W₀'s levels is off by 22.7%, and misses the limits too. On 7 more (alcohols, oxides of nitrogen and C2H2), which are too few to judge, the two are off by 12.5% and 20.6%, or 16.1% and 19.5% with a rough value for SiMe4.", "The rates, and the cross sections away from the peak, aren't checked.", "On 240 measured photoelectron bands up to 20 eV, of 50 small closed-shell molecules with no metal (matched in order), G₀W₀ is off by a mean of 0.24 eV (1.6%) and at most 1.0 eV, which passes the limit of 3% that was set beforehand. On 58 measured first bands of closed shells, many with heavy atoms, G₀W₀ is off by a mean of 0.15 eV (1.3%) and at most 0.5 eV, which passes the limit of 3% that was set beforehand. Radicals' aren't checked.", "On 16 measured polarisabilities (of hydrides, halides, three metallocenes and OsO4), ωB97M-V is off by a mean of 0.31 Å³ (3.6%), which passes the limit of 6% that was set beforehand, as do its trends. It had no case like this one, so this counts as unchecked."], "vertical_ionisation_energy_eV": {"ωB97M-V": 6.23, "PBE0-D3(BJ)": 6.22, "r²SCAN-D4": 6.27, "B2GP-PLYP-D3(BJ)": 6.2, "CCSD(T)": 6.25}, "Hartree–Fock_orbitals_[binding_eV,kinetic_eV,electrons]": [[6.7, 17.4, 1, "moved to the ionisation energy"], [8.5, 24.9, 1], [9.2, 26.2, 1], [11.7, 28.2, 4], [12.0, 23.1, 1], [13.0, 22.0, 1], [14.4, 25.9, 6], [14.7, 25.6, 4], [15.2, 23.9, 4], [15.5, 22.4, 2], [17.0, 19.0, 2], [24.2, 40.1, 2], [25.0, 33.1, 4], [26.2, 30.8, 2], [27.3, 120.0, 10], [96.7, 89.6, 6], [144.0, 59.8, 2], [304.8, 435.9, 8]], "BEB_cross_section_Å²": {"8 eV": 0.534, "10 eV": 1.31, "12 eV": 2.17, "15 eV": 4.08, "20 eV": 8.61, "30 eV": 14.5, "50 eV": 19.2, "70 eV": 19.9, "100 eV": 19.0, "200 eV": 14.9, "500 eV": 8.68, "1000 eV": 5.27}, "its_peak": {"eV": 68, "Å²": 19.9}, "BEB_rate_coefficient_for_Maxwellian_electrons_m³_per_s": {"kT = 2 eV": {"value": 1.6e-15, "with_the_methods'_highest_and_lowest_ionisation_energies": [1.6e-15, 1.6e-15]}, "kT = 3 eV": {"value": 7.7e-15, "with_the_methods'_highest_and_lowest_ionisation_energies": [7.6e-15, 7.8e-15]}, "kT = 5 eV": {"value": 3.6e-14, "with_the_methods'_highest_and_lowest_ionisation_energies": [3.6e-14, 3.6e-14]}, "kT = 10 eV": {"value": 1.6e-13, "with_the_methods'_highest_and_lowest_ionisation_energies": [1.6e-13, 1.6e-13]}}, "on_G₀W₀'s_levels": {"G₀W₀_levels_[binding_eV,kinetic_eV,electrons,make-up]": [[6.4, 19.2, 1, "51% In 5p"], [8.2, 26.5, 1, "39% C 2p, 23% Si 3p"], [8.7, 27.6, 1, "44% C 2p, 22% Si 3p"], [10.9, 28.8, 4, "68% C 2p"], [11.6, 23.6, 1, "42% C 2p, 41% In 5s"], [12.2, 23.1, 1, "44% In 5s, 40% C 2p"], [13.5, 26.5, 6, "58% C 2p, 39% H 1s"], [13.8, 26.1, 4, "59% C 2p, 38% H 1s"], [14.3, 23.9, 5, "58% C 2p, 33% H 1s"], [14.6, 22.3, 1, "55% C 2p, 29% H 1s"], [15.5, 19.4, 2, "48% C 2p, 27% Si 3s"], [21.2, 45.1, 2, "44% C 2s, 36% H 1s"], [22.0, 34.1, 4, "51% C 2s, 37% H 1s"], [22.9, 70.0, 1, "44% In 4d, 28% C 2s"], [23.0, 60.6, 1, "34% In 4d, 33% C 2s"], [23.4, 100.8, 4, "79% In 4d"], [23.7, 117.4, 6, "96% In 4d"], [84.5, 89.9, 6, "100% In 4p", "DFT's"], [127.6, 60.5, 2, "99% In 4s", "DFT's"], [278.9, 435.5, 8, "99% C 1s", "DFT's"]], "BEB_cross_section_Å²": {"8 eV": 0.425, "10 eV": 1.25, "12 eV": 2.33, "15 eV": 4.83, "20 eV": 9.92, "30 eV": 16.6, "50 eV": 21.4, "70 eV": 22.0, "100 eV": 21.0, "200 eV": 16.3, "500 eV": 9.52, "1000 eV": 5.77}, "its_peak": {"eV": 66, "Å²": 22.1}, "BEB_rate_coefficient_for_Maxwellian_electrons_m³_per_s": {"kT = 2 eV": 1.6e-15, "kT = 3 eV": 8.2e-15, "kT = 5 eV": 4e-14, "kT = 10 eV": 1.8e-13}, "agreement": "Its first level, at 6.41 eV, is 3% above ωB97M-V's vertical ionisation energy. Its peak is 11% above that on Hartree–Fock's levels, and its rate at kT = 3 eV is 7% above theirs."}, "in_ωB97M-V": {"dipole_moment_D": 0.92, "mean_polarisability_Å³": 20.2}, "atoms_in_ωB97X-D3(BJ)_Å": "In 0.000 0.000 0.000; C -1.507 1.016 1.199; H -2.509 0.768 0.811; H -1.378 2.108 1.115; H -1.465 0.736 2.261; C -0.604 2.055 -3.065; Si 0.329 0.517 -2.512; C 2.159 0.757 -2.869; C -0.291 -0.957 -3.504; H -0.263 2.949 -2.518; H -1.687 1.950 -2.890; H -0.450 2.239 -4.142; H 2.568 1.619 -2.317; H 2.323 0.938 -3.945; H 2.739 -0.133 -2.580; H 0.243 -1.879 -3.225; H -1.368 -1.128 -3.345; H -0.134 -0.788 -4.583", "run_times": ["ωB97X-D3(BJ) relaxations of a neutral species, with its vibrations, and its single points in four functionals and with spin–orbit coupling, and its ions at that structure, its Hartree–Fock orbitals and its dipole in small fields, in PySCF (18 atoms): 1,290 s on 8 vCPUs (AMD EPYC).", "ωB97X-D3(BJ) single points of a neutral and its cation, with the neutral's Hartree–Fock orbitals and G0W0 levels, in PySCF (18 atoms): 113 s on 8 vCPUs (AMD EPYC)."]}